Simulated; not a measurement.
{"series": "Mo(CH3)F5* + H* → MoF5* + CH4*, on the clean faces of conductors", "what_changes": "the face", "about": "These values are gathered from the members' own records, and the series may have further members that aren't given here. A pair of members is compared in the methods that have both. The methods disagree on it if two put it in opposite orders, each by more than any stated margin, and it's otherwise too close to tell if one is within that margin. Signs are counted likewise. A percentage is null where the mean size is within the margin. Agreement between methods doesn't show that they're right.", "quantities": [{"quantity": "the reaction's energy, in eV", "methods_and_checks": ["Plane-wave PAW DFT. rev-vdW-DF2 made the structures and vibrations, from starts that learned potentials proposed, and r²SCAN+rVV10, optB88-vdW and RPBE are single points on those structures. optB88-vdW is close kin to rev-vdW-DF2, so their agreement shows little, and RPBE has no dispersion, so it binds large fragments too weakly. A star marks what is adsorbed. Each fragment is alone in its cell on a clean face, where a film that grows is crowded and rough. Energies are electronic, with no zero-point energy unless they say so. Against 9 binding energies of H, O and small molecules on Ru, Rh and Ir, derived from measurements, the mean absolute error was 0.33 eV (29% of the mean size) in rev-vdW-DF2, 0.49 (43%) in r²SCAN+rVV10, 0.33 (29%) in optB88-vdW and 0.29 (25%) in RPBE. In rev-vdW-DF2, all of them were too strong. RPBE's error is mostly that of NH₃ and two alkanes, which it binds too weakly or not at all. In rev-vdW-DF2, 7 differences between them of over 0.2 eV (0.61 on average) were 25% off, and 100% had the right sign. So rev-vdW-DF2 missed our pass mark (0.2 eV and 25%, with differences under 50% off and 85% right in sign). Trends between faces are barely tested. No measured case had a halogen, a precursor or a large ligand, or was on Mo or a compound. In all 26 whole reactions that were checked against tabulated enthalpies (of metal halides, carbonyls and RuO₄), all four methods put the way from the gaseous precursor to the film too far uphill, by a mean 1.6 to 1.9 eV a molecule (47% to 57% of the mean size). Their spread doesn't show this error, and how it's shared among the steps is unknown."], "members": [{"member": "Mo(111)", "rev-vdW-DF2": -0.63, "r²SCAN+rVV10": -0.53, "optB88-vdW": -0.57, "RPBE": -0.93}, {"member": "Mo(321)", "rev-vdW-DF2": -0.73, "r²SCAN+rVV10": -0.65, "optB88-vdW": -0.76, "RPBE": -1.06}], "agreement": {"margin": 0.05, "all methods but RPBE": {"on_each_member's_sign": {"agree": 2, "disagree": 0}, "on_each_pair's_order": {"agree": 1, "disagree": 0}}, "all methods": {"on_each_member's_sign": {"agree": 2, "disagree": 0}, "on_each_pair's_order": {"agree": 1, "disagree": 0}}, "r²SCAN+rVV10 against rev-vdW-DF2": {"on_each_member's_sign": {"agree": 2, "disagree": 0}, "on_each_pair's_order": {"agree": 1, "disagree": 0}, "mean_difference": 0.09, "mean_absolute_difference_as_percent_of_the_mean_size": 13.2, "mean_absolute_difference_in_changes_between_members_as_percent_of_their_mean_size": 20.0}, "optB88-vdW against rev-vdW-DF2": {"on_each_member's_sign": {"agree": 2, "disagree": 0}, "on_each_pair's_order": {"agree": 1, "disagree": 0}, "mean_difference": 0.015, "mean_absolute_difference_as_percent_of_the_mean_size": 6.6, "mean_absolute_difference_in_changes_between_members_as_percent_of_their_mean_size": 90.0}, "RPBE against rev-vdW-DF2": {"on_each_member's_sign": {"agree": 2, "disagree": 0}, "on_each_pair's_order": {"agree": 1, "disagree": 0}, "mean_difference": -0.315, "mean_absolute_difference_as_percent_of_the_mean_size": 46.3, "mean_absolute_difference_in_changes_between_members_as_percent_of_their_mean_size": 30.0}}}]}